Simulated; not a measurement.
{"formula": "Ba2MnZn2As2O2", "space_group": "I4/mmm", "property": "magnetocrystalline anisotropy and orbital moments", "method": {"name": "r²SCAN with spin–orbit coupling, in the projected form, by second variation, summed by tetrahedra", "program": "dft", "known_error": "On 20 ferromagnetic metals in our tests, given their measured structures and orders, it had the measured easy direction for 16 and the anisotropy constant within a factor of two for 10, but another order can reverse its sign. r²SCAN has no unique form for spins that can tilt. On 60 random magnets with small cells, in the DFT code but with smearing, older PAW data and coarser k-meshes, the spin–orbit part in its multicollinear form, which we trust less, differed from the projected form's by a median of 21%, and had the other sign for 6. In the projected form, second variation came within 10% of self-consistent runs for 56 of the 58 of those that had both."}, "notes": ["These values belong to the calculated collinear order, which may well not be the real one, and another order would have others.", "The anisotropy is for 0 K, and includes the dipolar energy.", "The remaining notes are on the crystal's structure and ground state.", "r²SCAN can give a metal moments that are too large, or that the real one lacks, and can choose the wrong order."], "caution": "The crystal's structure or ground state is in some doubt; see the notes after the results.", "values": {"anisotropy_constant_MJ_per_m3": -0.13, "anisotropy_energy_meV_per_magnetic_atom": -0.14, "easy_plane_at_right_angles_to": "c", "direction_is_clear_of_the_k_point_error": true}, "structure": {"cell": {"a": 4.224, "c": 19.505}, "sites": [["Ba", "4e", 0, 0, 0.4089], ["Mn", "2a", 0, 0, 0], ["Zn", "4d", 0, 0.5, 0.25], ["As", "4e", 0, 0, 0.175], ["O", "4c", 0, 0.5, 0]], "relaxed_in": "r²SCAN", "starting_structure": "a calculated one from the Materials Project"}, "ground_state": {"method": "r²SCAN", "program": "dft", "energy_above_hull_meV_per_atom": 3, "magnetic_order": "antiferromagnetic", "kind_of_order_is_decided_in_this_method": false}, "notes_on_the_results": {"notes": ["In the calculated order, spins are parallel out to 9.44 Å, and opposed in all of the Mn–Mn pairs at 10.20 Å and in all at 11.82 Å. The real crystal's pattern can be another.", "Spin–orbit coupling is added to the collinear state by second variation. In r²SCAN the spin moments within atomic spheres are Mn ±4.00, O ±0.08 μB.", "The spins lie in the plane at right angles to c. Along c they cost 0.136 meV per magnetic atom more, so K = −0.125 MJ/m³, to within about 0.001 from the k-points and how they are summed.", "In meV per magnetic atom, the energy along a less that along c is made of −0.005 from spin–orbit coupling in second variation with smearing, −0.003 from removing the smearing and −0.129 from the dipolar fields between the atoms (without a sample's shape). Half the change in each element's spin–orbit energy is Ba −0.001, Mn −0.018, Zn +0.002, As −0.007, O +0.016. That splits what two elements cause together equally between them, and would add up to the first part if second order were exact. The shares leave out what removing the smearing adds, so they are at best a rough guide to which element causes the anisotropy.", "Orbital moments projected on orthogonalised (Löwdin) atomic orbitals are all under 0.002 μB.", "The dipolar part is summed over the spin density of the run without spin–orbit coupling. It leaves out each atom's field on itself, taking an atom to be all the points that lie nearest to it. With touching spheres as the atoms, it would be −0.096 meV per magnetic atom, in place of −0.129.", "In its projected form, r²SCAN sees the spin density only along the direction that is being tested, so a tilt of the spins away from that direction has no exchange field.", "By the DFT code's own check, second variation's spin–orbit part may be off even in sign, through terms of higher order in the coupling or too coarse a k-mesh.", "The finest k-mesh has 1,296 points. The directions' energies are summed on it by tetrahedra, which have no smearing but converge more slowly with the k-mesh. The density, the spin and orbital moments and the elements' shares have a Gaussian smearing of 0.1 eV. The PAW data and the cutoff, of 594 eV, are the defaults of the DFT code.", "The remaining notes are on the crystal's structure and ground state.", "The magnetic order is undecided, since the lowest states are too close to rank with confidence."]}, "run_times": {"this_property": ["r²SCAN single point (18 atoms, 162 k-points, spin-polarised): 80 s on 8 vCPUs (Intel Xeon).", "NumPy and SciPy, dipolar sum over the spin density: 22 s on 8 vCPUs (Intel Xeon).", "r²SCAN single point with force-theorem magnetic anisotropy, continued from the converged state, 2 runs (18 atoms, 162 k-points, spin-polarised): 3.4 min and 12 min (1,296-point k-mesh for the non-self-consistent bands) on 8 vCPUs (Intel Xeon).", "Together these used 2.3 vCPU-hours."]}}